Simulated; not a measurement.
{"formula": "Y3Ir2In", "space_group": "P4/mmm", "property": "relaxed structure and formation energy", "method": {"name": "r²SCAN", "program": "our DFT code", "known_error": "On alloys and other crystals with few anions or none in our tests, it missed measured formation enthalpies by 0.05 eV per atom and volumes by 1.5% on average. Its competing phases and elements may have used any of our builds. Put on one zero, their energies agreed within 0.13 meV per atom in nine of ten, but about one magnetic run in fifty ended in another state."}, "notes": ["A learned potential took the relaxation's first steps, and DFT finished it. No distortion of lower symmetry was looked for, except any that an order of spins or orbitals brings, so the crystal may be unstable against one.", "The values with spin–orbit coupling rest on a further run, with no atom moved and the spins started along c. All the others leave it out. In our tests on six compounds, our DFT code and VASP differed by 0.01 eV per atom on average in the coupling's effect on the formation energy.", "The hull is built from a list of measured and predicted phases of these elements, in the same method. Most of those were relaxed by a learned potential and then loosely by DFT, which in a few left the potential's cell as it was.", "In our tests the cohesive energies of 22 transition metals missed by 0.4 eV per atom on average, and a compound carries its elements' errors in proportion.", "The states at the Fermi level are averaged over about 0.1 eV.", "A label such as Y1 counts that element's sites, in the structure's order.", "The formation energy is relative to hcp Y (ferromagnetic in r²SCAN, unlike the real metal; the moments lower that metal by about 40 meV per Y atom), fcc Ir and tetragonal In.", "Our list of phases has no other structure of this formula, so none was compared."], "caution": "Some of these results are doubtful; see the notes after them.", "values": {"formation_energy_eV_per_atom": -0.796, "energy_above_hull_meV_per_atom": 32, "cohesive_energy_eV_per_atom": 5.63, "band_gap_eV": 0.0, "states_at_fermi_level_per_eV_per_atom": 0.44, "unenhanced_sommerfeld_coefficient_mJ_per_K2_per_mol_of_atoms": 1.04, "density_g_per_cm3": 9.51, "volume_Å3_per_atom": 22.29, "magnetic_order": "antiferromagnetic", "kind_of_order_is_decided_in_this_method": false, "net_moment_μB_per_formula_unit": 0.0, "formation_energy_with_spin_orbit_eV_per_atom": -0.78, "band_gap_with_spin_orbit_eV": 0.0, "states_at_fermi_level_with_spin_orbit_per_eV_per_atom": 0.47, "dimensions_of_bonding": 3, "is_polar": false, "nearest_neighbours_Å": {"Y–Ir": 2.93, "Y–In": 3.37}, "neighbours": {"Y1": "8 Ir at 2.98 Å and 6 Y (4 at 3.38 and 2 at 3.47 Å)", "Y2": "4 Ir at 2.93 Å, 4 In at 3.37 Å and 5 Y (4 at 3.38 and 1 at 3.47 Å)", "Ir": "8 Y (4 at 2.93 and 4 at 2.98 Å) and 4 Ir at 3.38 Å", "In": "8 Y at 3.37 Å and 4 In at 3.38 Å [cuboctahedron]"}, "lowest_mixture_of_other_formulas": [{"formula": "Y4Ir3", "space_group": "R-3m", "share_of_atoms": 0.467, "formation_energy_eV_per_atom": -0.859, "structure_is_from": "Alexandria"}, {"formula": "Y11Ir4In9", "space_group": "Cmmm", "share_of_atoms": 0.343, "formation_energy_eV_per_atom": -0.774, "structure_is_from": "Alexandria"}, {"formula": "Y2Ir2In", "space_group": "Immm", "share_of_atoms": 0.191, "formation_energy_eV_per_atom": -0.849, "structure_is_from": "OQMD"}], "energy_above_that_mixture_meV_per_atom": 32}, "structure": {"cell": {"a": 3.382, "c": 11.691}, "sites": [["Y", "1a", 0, 0, 0], ["Y", "2g", 0, 0, 0.2968], ["Ir", "2h", 0.5, 0.5, 0.1524], ["In", "1d", 0.5, 0.5, 0.5]], "relaxed_in": "r²SCAN", "before_relaxation": {"source": "a calculated one from the Alexandria database", "space_group": "P4/mmm", "cell": {"a": 3.386, "c": 11.907}, "sites": [["Y", "1a", 0, 0, 0], ["Y", "2g", 0, 0, 0.2942], ["Ir", "2h", 0.5, 0.5, 0.1517], ["In", "1d", 0.5, 0.5, 0.5]]}}, "notes_on_the_results": {"notes": ["The magnetic order is undecided, since the lowest states are too close to rank with confidence. DFT often gives a metal weak moments that the real one lacks, so this one's may not be real."]}, "run_times": {"relaxation_and_ground_state": ["The learned potential PET-MAD, first guess at the structure, which DFT may not use (6 atoms): 17 s on 4 vCPUs (AMD EPYC).", "Our DFT code, r²SCAN single point, 16 runs: from 7 s (6 atoms, 64 k-points, spin-polarised) to 47 s (12 atoms, 128 k-points, spin-polarised, light settings) on 4 vCPUs (AMD EPYC), summing to 7.2 min.", "Our DFT code, r²SCAN relaxation, 4 runs (6 atoms, spin-polarised): from 14 s (288 k-points, 7 steps) to 22 s (600 k-points, 6 steps) on 16 vCPUs (AMD EPYC), summing to 71 s.", "Our DFT code, r²SCAN single point with band energies (6 atoms, 600 k-points, bands at 175 k-points, spin-polarised): 16 s on 16 vCPUs (AMD EPYC).", "Our DFT code, r²SCAN single point with density of states (6 atoms, 144 k-points, 1,152-point k-mesh for the density of states, spin-polarised): 44 s on 4 vCPUs (AMD EPYC).", "Our DFT code, r²SCAN+SOC single point with density of states (6 atoms, 144 k-points, 1,152-point k-mesh for the density of states): 25 s on 16 vCPUs (AMD EPYC).", "Together these used 63 vCPU-minutes."]}}